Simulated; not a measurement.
{"formula": "CsCl", "space_group": "Pm-3m", "property": "relaxed structure and ground state", "method": {"name": "SCAN", "program": "VASP 6.6.1", "in_general": "The crystal is relaxed with density functional theory in VASP, a plane-wave PAW code, using SCAN, a meta-GGA functional, with spin. DFT starts from a learned potential's guess (PET-MAD or PET-OMat) where that lies near the starting structure, and from the starting structure too where the guess goes far. A few collinear magnetic orders are tried wherever a moment survives, and the relaxation keeps the starting symmetry unless such an order lowers it. All this is at 0 K, for perfectly ordered crystals, without zero-point energy, spin–orbit coupling, a Hubbard U or long-range dispersion forces. VASP gives the energies, forces and stresses, and our own optimiser moves the atoms and the cell, with the stress corrected for the finite cutoff."}, "structure": {"cell": {"a": 4.118}, "sites": [["Cs", "1a", 0, 0, 0], ["Cl", "1b", 0.5, 0.5, 0.5]], "relaxed_in": "SCAN", "starting_structure": "a measured one from the Crystallography Open Database", "before_relaxation": {"space_group": "Pm-3m", "cell": {"a": 4.115}, "sites": [["Cs", "1a", 0, 0, 0], ["Cl", "1b", 0.5, 0.5, 0.5]]}}, "values": {"volume_Å3_per_atom": 34.92, "density_g_per_cm3": 4.0, "formation_energy_eV_per_atom": -2.267, "band_gap_eV": 5.9, "least_direct_gap_eV": 5.9, "magnetic_order": "none"}, "measured": ["Measured at an unlisted temperature: a = 4.123 Å (Wyckoff, Crystal Structures, volume 1, 1963; COD 9008789). The relaxed volume is 0.4% smaller.", "The calculation began from the structure of COD 9009743 (the Crystallography Open Database).", "That cell is probably in kX units, and so 0.2% too short, which makes its volume 0.6% too small."], "notes_on_the_results": {"notes": ["Relaxed CsCl: space group Pm-3m, 2 atoms in the primitive cell, 34.92 Å³ per atom, 4.00 g/cm³", "Neighbours: Cs has 8 Cl at 3.57 Å [CsCl₈ cube]. Cl has 8 Cs at 3.57 Å.", "Formation energy: −2.267 eV per atom, from bcc Cs (space group Im-3m) and Cl₂ molecules.", "Magnetism: no moments survive from a start with parallel spins.", "Band gap (SCAN): 5.90 eV, direct, at Γ."]}, "run_times": {"this_calculation": ["VASP, SCAN single point, 2 runs (2 atoms): 23 s (5×5×5 k-mesh, spin-polarised, light settings) and 28 s (7×7×7 k-mesh) on 4 vCPUs (AMD EPYC).", "The learned potential PET-OMat, finite-difference Hessian to precondition DFT's relaxation (2 atoms): 8 s on 4 vCPUs (AMD EPYC).", "VASP, SCAN relaxation (2 atoms, 5×5×5 k-mesh, 3 steps): 45 s on 4 vCPUs (AMD EPYC).", "VASP, SCAN single point with band energies (2 atoms, 128 k-points, bands at 50 k-points): 50 s on 4 vCPUs (AMD EPYC).", "Together these used 10 vCPU-minutes."]}}